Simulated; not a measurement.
{"formula": "Y4Ni2GaGe4", "space_group": "C2/m", "property": "electric field gradients and quadrupole couplings", "method": {"name": "r²SCAN", "program": "our DFT code", "known_error": "In our tests on 74 crystals, 83 quadrupole couplings of various elements lay typically 10% from the measured ones, and within 25% four times in five, though small ones can be far off."}, "notes": ["The gradients are for atoms at rest. Vzz is the tensor's principal value of largest size. A coupling is the size of eQVzz/h, for the isotope's tabulated quadrupole moment Q (Stone, IAEA, INDC(NDS)-0833, 2021). A site's number counts its element's sites in the structure's order.", "The gradient at Ni is less sure than the known error says. In our repeats of gradients over 0.3 × 10²¹ V/m² that passed our other checks, our DFT code's and VASP's sizes differed by over a quarter at 17 of 48 sites of Ni and 12 of 44 of Ir, against 4% of all others."], "caution": "Some of these results are doubtful; see the notes after them.", "values": {"sites": {"Y1": {"Vzz_1e21_V_per_m2": -5.89, "asymmetry": 0.71}, "Y2": {"Vzz_1e21_V_per_m2": 4.24, "asymmetry": 0.52}, "Ni": {"Vzz_1e21_V_per_m2": -2.48, "asymmetry": 0.59, "isotope": "61Ni", "quadrupole_coupling_size_MHz": 9.72, "highest_NQR_line_MHz": 5.13}, "Ga": {"Vzz_1e21_V_per_m2": -6.12, "asymmetry": 0.48, "Vzz_axis": "along b", "isotope": "69Ga", "quadrupole_coupling_size_MHz": 25.3, "highest_NQR_line_MHz": 13.1}, "Ge1": {"Vzz_1e21_V_per_m2": -8.84, "asymmetry": 0.81, "isotope": "73Ge", "quadrupole_coupling_size_MHz": 41.9, "highest_NQR_line_MHz": 6.59}, "Ge2": {"Vzz_1e21_V_per_m2": 9.66, "asymmetry": 0.28, "isotope": "73Ge", "quadrupole_coupling_size_MHz": 45.8, "highest_NQR_line_MHz": 7.59}}}, "structure": {"cell": {"a": 15.323, "b": 4.217, "c": 6.925, "beta": 107.99}, "sites": [["Y", "4i", 0.3485, 0, 0.0589], ["Y", "4i", 0.4088, 0, 0.6132], ["Ni", "4i", 0.2146, 0, 0.6519], ["Ga", "2a", 0, 0, 0], ["Ge", "4i", 0.0629, 0, 0.6662], ["Ge", "4i", 0.2073, 0, 0.2806]], "relaxed_in": "r²SCAN", "starting_structure": "a calculated one, made by putting other elements into a structure from the Materials Project or the Crystallography Open Database and relaxing it with the learned potential PET-OMat"}, "ground_state": {"method": "r²SCAN", "program": "our DFT code", "energy_above_hull_meV_per_atom": 12, "magnetic_order": "none"}, "notes_on_the_results": {"notes": ["By Löwdin's projections, Ga's p orbital along the axis of Vzz holds 0.91 electrons, and the two across it 0.67 each on average. These counts move charge from anions to cations, so they compare only between sites with like neighbours, and to about 0.03 electron. In our tests such counts followed large changes of a gradient, but not always those of about 10%.", "At Y1, Y2, Ni, Ge1 and Ge2, a coarser mesh of k-points may change the gradient by up to a quarter, or by 0.04 × 10²¹ V/m² where it is small.", "Where the asymmetry is near 1, Vzz's sign and axis say little."]}, "run_times": {"this_property": ["Our DFT code, r²SCAN single point with electric field gradients, 2 runs (11 atoms): 14 s (432 k-points) and 32 s (972 k-points) on 16 vCPUs (AMD EPYC).", "Our DFT code, r²SCAN single point (11 atoms, 432 k-points): 22 s on 16 vCPUs (AMD EPYC).", "Together these used 18 vCPU-minutes."]}}